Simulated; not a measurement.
{"material": "A free film of brookite (Pbca) TiO2 with (010) faces, 8 layers of cations thick, at its crystal's own lattice, bare", "series": ["A free film of brookite (Pbca) TiO2 with (010) faces, at its crystal's own lattice, bare. What changes is the thickness."], "method": "Plane-wave PAW DFT in VASP 6.6.1, with static nuclei and a 600 eV cutoff, on a neutral periodic film of Ti32O64 with 14 Å of vacuum and a dipole correction. It was cut from the crystal's r²SCAN+rVV10 structure (indexed on a cell of 9.167, 5.441 and 5.123 Å at 90.0°, 90.0° and 90.0°), with a face of 5.123 × 9.167 Å at 90.0°. Energies are on a 2×1 k-mesh that is shifted off Γ. Levels are on a 2×2 one with Γ, which can miss a band's edge, and so are HSE06's energies, as differences from r²SCAN+rVV10's. One-shot HSE06 is HSE06's energy and levels on r²SCAN+rVV10's orbitals, without self-consistency. There is no vibrational energy, substrate or electrode. The learned potential PET-MAD, with an electrostatic term of ours, relaxed 1222 arrangements of a face on 3 cuts of the crystal, with the inside held, and then 25 whole films. With its steps, r²SCAN+rVV10 relaxed 1 structure. No larger cell was searched, and no other phase unless the film fell into it. Every atom was free, with no symmetry. The other functionals' values are single points on that structure and on its crystal's. Quantum ESPRESSO's are from its version 7.5, on PseudoDojo's norm-conserving files at 90 Ry. By our own marks, a film keeps its phase if at most a twentieth of its middle layers' bonds break, as few are new, and as vectors they lie within 0.35 Å of the crystal's on average. A bond that moves by over 1.2 Å counts as broken.", "known_errors": ["r²SCAN+rVV10's bare surface energies, as means over Wulff shapes, against 17 measured on oxides, nearly all by calorimetry on powders: 28% off on average (our mark is 25%), and 7 are too large in size; the changes between them are 79% off (mark 50%), and 37 of 49 go the right way. This missed our marks. The measurements disagree too: monoclinic ZrO2 has 3.45 J/m² by its heat of solution (Radha et al., 2009), and 1.93 by that of adsorbing water (Drazin and Castro, 2015).", "r²SCAN+rVV10's shifts of the outer atoms, against 18 from diffraction on TiO2, Al2O3, MgO and ZnO: 64% off on average (our mark is 40%), and 12 are too large in size; 16 of 18 have the right sign. This missed our marks.", "The crystals' ionisation energies in HSE06, one-shot or self-consistent, against 9 from photoemission on oxides and GaN: 7% off on average (our mark is 10%), and 3 are too large in size; the changes between them are 71% off (mark 50%), and 24 of 27 go the right way. This missed our marks.", "A search with twice the effort, from another seed, found a lower form, by over 0.02 J/m², in 0 of 40 bare films that keep their phase. The largest gain was 0.00 J/m², or 0% of their mean surface energy.", "The records give the forms so found, but a film with no such start may have missed as much.", "In PBEsol, Quantum ESPRESSO's energies for each area differ from VASP's by 1.1% on average, in 82 of our bare films.", "On average over the 83 of our bare TiO2 films that had both, one-shot HSE06 differs from self-consistent HSE06 by 1.2% in the energy for each area, -0.04 eV (-0.4%) in the ionisation energy and +0.40 eV (+10.1%) in the gap.", "All these functionals put the anatase, brookite and α-PbO₂-type crystals under rutile, but calorimetry has the first two 27 and 7 meV per cation over it (Ranade et al., 2002), so comparisons of TiO2's phases are biased against rutile."], "thickness_at_the_crystal's_density_nm": 2.18, "r²SCAN+rVV10_phase": "Of the 120 bonds that its middle has as cut, it has broken 0, and it has made 0 new. As vectors they lie 0.04 Å from the crystal's. The coordination there is 5.7. So it keeps its phase.", "energies": {"about": "The film's energy over that of its crystal, for the area of its two faces, so it's their mean.", "surface_energy_J_per_m2": {"r²SCAN+rVV10": 1.282, "r²SCAN": 1.059, "PBEsol": 0.95, "LDA": 1.196, "one-shot HSE06": 0.907, "PBEsol in Quantum ESPRESSO": 0.977, "spread_as_percent_of_the_main_value": 29}, "the_compound's_usual_phase": "rutile (P4₂/mnm)", "the_film's_energy_over_that_phase's_crystal_meV_per_cation": {"r²SCAN+rVV10": 219.1, "r²SCAN": 165.3, "PBEsol": 132.0, "LDA": 187.5, "one-shot HSE06": 123.5}, "its_own_crystal's_part_of_that_meV_per_cation": {"r²SCAN+rVV10": -15.8, "r²SCAN": -28.7, "PBEsol": -41.9, "LDA": -31.7, "one-shot HSE06": -42.7}}, "r²SCAN+rVV10_stress": {"about": "The film's stress beyond its crystal's, as the mean of its two faces. It's positive where a face would shrink, and x is along the cell's first axis.", "surface_stress_N_per_m": {"xx": 0.87, "yy": -2.13, "xy": 0.0}}, "levels_eV": {"the_top's_vacuum_over_the_bottom's": {"r²SCAN+rVV10": -0.01, "r²SCAN": -0.01, "PBEsol": -0.01, "LDA": -0.01}, "about_the_edges": "Against the vacuum beside each face. The film's own edges are its last filled and first empty levels, wherever in the film they lie. The crystal's edges are those of the bulk, placed by the mean potential at the middle layers' cations, so they leave out surface states and confinement.", "the_film's_own_edges": {"r²SCAN+rVV10": {"top": {"ionisation_energy": 7.52, "electron_affinity": 4.57}, "bottom": {"ionisation_energy": 7.53, "electron_affinity": 4.58}, "gap": 2.95}, "one-shot HSE06": {"top": {"ionisation_energy": 8.22, "electron_affinity": 3.75}, "bottom": {"ionisation_energy": 8.23, "electron_affinity": 3.76}, "gap": 4.47}}, "the_crystal's_edges": {"r²SCAN+rVV10": {"top": {"ionisation_energy": 7.44, "electron_affinity": 4.72}, "bottom": {"ionisation_energy": 7.45, "electron_affinity": 4.73}, "gap": 2.72}, "one-shot HSE06": {"top": {"ionisation_energy": 8.13, "electron_affinity": 3.9}, "bottom": {"ionisation_energy": 8.14, "electron_affinity": 3.91}, "gap": 4.23}}}, "r²SCAN+rVV10_structure": {"about": "Coordinations are Hoppe's effective ones, with their weighted bond lengths. An anion's charge is Bader's, with its hydrogens'. A face's anions are those down to 1.2 Å under its outer layer of cations.", "space_group_within_0.05_A": "Pca2_1", "its_cut_leaves_two_like_faces": true, "the_crystal": {"coordination": 5.8, "bond_A": 1.943, "bader_charge_e": 2.35, "anions": ["16 O on 3 cations at 1.96 Å, -1.18 e"]}, "layers_of_cations_from_the_top": {"coordination": [4.5, 5.5, 5.7, 5.7, 5.7, 5.7, 5.5, 4.5], "bond_A": [1.873, 1.932, 1.94, 1.942, 1.942, 1.94, 1.932, 1.873], "bader_charge_e": [2.26, 2.33, 2.35, 2.35, 2.35, 2.35, 2.33, 2.26]}, "spacings_between_them_A": [2.695, 2.723, 2.722, 2.721, 2.722, 2.723, 2.695], "their_changes_from_the_crystal's_percent": [-0.9, 0.1, 0.0, 0.0, 0.0, 0.1, -0.9], "each_face's_anions_and_any_foreign_ones_inside": {"top": ["4 O on 2 cations at 1.83 Å, -1.08 e", "4 O on 3 cations at 1.94 Å, -1.17 e"], "bottom": ["4 O on 2 cations at 1.83 Å, -1.08 e", "4 O on 3 cations at 1.94 Å, -1.17 e"]}, "cell_A": [[5.123, 0.0, 0.0], [0.0, 9.167, 0.0], [0.0, 0.0, 35.0]], "fractional_positions": {"O": "0.1097 0.0072 0.8000; 0.3902 0.5072 0.8000; 0.9277 0.7273 0.7935; 0.5722 0.2272 0.7935; 0.4334 0.7727 0.7562; 0.0665 0.2727 0.7561; 0.8022 0.9887 0.7465; 0.6976 0.4887 0.7465; 0.1899 0.4909 0.7176; 0.3099 0.9909 0.7176; 0.9427 0.7622 0.7146; 0.5572 0.2622 0.7145; 0.0430 0.2293 0.6771; 0.4569 0.7293 0.6771; 0.6816 0.0076 0.6706; 0.8185 0.5076 0.6706; 0.3155 0.5107 0.6397; 0.1846 0.0107 0.6397; 0.9594 0.7328 0.6347; 0.5406 0.2328 0.6347; 0.0370 0.2693 0.5994; 0.4630 0.7693 0.5994; 0.8159 0.9903 0.5933; 0.6839 0.4904 0.5933; 0.1840 0.4893 0.5621; 0.3159 0.9892 0.5620; 0.5372 0.2684 0.5563; 0.9628 0.7684 0.5563; 0.0366 0.2302 0.5216; 0.4634 0.7302 0.5216; 0.6841 0.0095 0.5157; 0.8160 0.5095 0.5157; 0.3160 0.5095 0.4843; 0.1841 0.0095 0.4843; 0.9633 0.7302 0.4784; 0.5366 0.2302 0.4784; 0.4628 0.7685 0.4437; 0.0372 0.2685 0.4437; 0.8158 0.9892 0.4380; 0.6840 0.4893 0.4380; 0.1839 0.4904 0.4067; 0.3160 0.9903 0.4067; 0.5370 0.2692 0.4006; 0.9630 0.7692 0.4006; 0.4593 0.7327 0.3653; 0.0406 0.2328 0.3653; 0.6847 0.0107 0.3603; 0.8155 0.5107 0.3603; 0.3185 0.5076 0.3294; 0.1816 0.0076 0.3294; 0.9569 0.7293 0.3229; 0.5430 0.2292 0.3229; 0.0572 0.2622 0.2855; 0.4428 0.7621 0.2855; 0.8100 0.9909 0.2824; 0.6900 0.4909 0.2824; 0.1976 0.4887 0.2535; 0.3023 0.9887 0.2535; 0.5665 0.2727 0.2439; 0.9335 0.7727 0.2438; 0.0722 0.2272 0.2065; 0.4278 0.7272 0.2065; 0.6096 0.0071 0.2000; 0.8903 0.5071 0.2000", "Ti": "0.6256 0.6317 0.7795; 0.8743 0.1317 0.7795; 0.0943 0.8585 0.7634; 0.4056 0.3585 0.7634; 0.8838 0.3728 0.7075; 0.6161 0.8729 0.7075; 0.1306 0.6317 0.6814; 0.3693 0.1317 0.6814; 0.6342 0.6289 0.6307; 0.8657 0.1289 0.6307; 0.1364 0.8710 0.6026; 0.3636 0.3711 0.6026; 0.8630 0.3701 0.5533; 0.6371 0.8702 0.5533; 0.3630 0.1286 0.5245; 0.1369 0.6286 0.5245; 0.6369 0.6286 0.4755; 0.8630 0.1286 0.4755; 0.1371 0.8702 0.4468; 0.3630 0.3702 0.4467; 0.8636 0.3711 0.3974; 0.6365 0.8710 0.3974; 0.3657 0.1289 0.3693; 0.1342 0.6289 0.3693; 0.8693 0.1317 0.3186; 0.6307 0.6317 0.3186; 0.1161 0.8728 0.2925; 0.3839 0.3728 0.2925; 0.9056 0.3584 0.2366; 0.5944 0.8584 0.2366; 0.3743 0.1317 0.2206; 0.1257 0.6317 0.2205"}}, "run_times": ["a search of the faces with the learned potential PET-MAD, 3 runs (96 atoms): 496 to 550 s each on 16 vCPUs (AMD EPYC, Intel Xeon).", "relaxations with the learned potential PET-MAD (96 atoms): 34 s on 8 vCPUs (AMD EPYC).", "a film's PBEsol single point in Quantum ESPRESSO (96 atoms): 1,311 s on 32 vCPUs (AMD EPYC).", "a crystal's PBEsol single point in Quantum ESPRESSO (24 atoms): 139 s on 8 vCPUs (AMD EPYC)."]}